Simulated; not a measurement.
{"formula": "Ba2Pt3Ga5", "space_group": "Ibam", "property": "orbital make-up of the electronic states", "method": {"name": "r²SCAN, with Löwdin's projections of the states", "program": "our DFT code", "known_error": "In our tests on 61 crystals, our DFT code and VASP agreed within 0.05 eV on a centre and 1 point on a share nine times in ten, but another choice of orbitals often changes a share by 10 to 60% of itself, and typically moves a centre by 0.1 eV, or by 0.3 for an early metal's d and 0.7 for a metal's p."}, "notes": ["Our DFT code projects the states on free atoms' orbitals, made orthogonal by Löwdin's method, and our own script averages over energy, so counts and shares are approximate.", "A shell's centre is the mean energy of the middle 80% of its filled states, over all its element's atoms, and its marks are the means around their 10% and 90% points. Its count includes its share of the bonds, so a formally empty shell has one too.", "Energies are from the Fermi level, and states are counted down to −12 eV, or −17 for Ba 5p, Ga 4s and Ga 4p. A shell may have gaps between its marks, so its centre is a mean and needn't be a level. Weight in a distant band can pull a mark far out, and the centre too.", "Densities of states are of both spins, and are converged to about 5%, except beside narrow peaks and in dips. Those at the Fermi level are averaged over about 0.1 eV, so beside a steep edge they take in its tail.", "The rest of the states lies in shells that aren't named, such as most elements' outer s, or in no orbital, as between the atoms. Most metals' empty p shells aren't projected on, so their neighbours' counts and shares take in part of that weight.", "The empty d shell of Ba is projected on for the shares, and not for the counts.", "The d shell of Ba is wide enough to take in part of the neighbours' states, so its weight at the Fermi level can be too high.", "These states are calculated without spin–orbit coupling, which would split Ba 5p and Pt 5d."], "structure": {"cell": {"a": 10.747, "b": 12.844, "c": 6.112}, "sites": [["Ba", "8j", 0.2322, 0.3683, 0], ["Pt", "4a", 0, 0, 0.25], ["Pt", "8j", 0.1076, 0.6349, 0], ["Ga", "4b", 0.5, 0, 0.25], ["Ga", "8g", 0, 0.2256, 0.25], ["Ga", "8j", 0.1452, 0.1054, 0]], "relaxed_in": "r²SCAN", "starting_structure": "a calculated one from the Alexandria database"}, "values": {"filled_shells": {"Ba 5p": {"electrons_per_atom": 5.9, "centre_eV": -13.19, "lower_mark_eV": -13.4, "upper_mark_eV": -11.4}, "Pt 5d": {"electrons_per_atom": 9.1, "centre_eV": -3.3, "lower_mark_eV": -4.8, "upper_mark_eV": -2.0}, "Ga 4s": {"electrons_per_atom": 1.3, "centre_eV": -6.24, "lower_mark_eV": -9.0, "upper_mark_eV": -1.5}, "Ga 4p": {"electrons_per_atom": 2.3, "centre_eV": -3.15, "lower_mark_eV": -8.5, "upper_mark_eV": -0.4}}, "states_at_the_fermi_level_per_eV_per_atom": 0.4, "mean_states_per_eV_per_atom_in_ranges_from_the_fermi_level": {"−1.5 to 0 eV": 0.46, "−0.3 to 0 eV": 0.39, "0 to 0.3 eV": 0.46, "0 to 1.5 eV": 0.4}, "shares_at_the_fermi_level_percent": {"Ga 4p": 47, "Ba 5d": 21, "Pt 5d": 18, "Ga 4s": 6, "the rest": 8}, "states_at_the_fermi_level_per_eV_per_atom_of_its_element": {"Ba 5d": 0.42, "Pt 5d": 0.23, "Ga 4s": 0.049, "Ga 4p": 0.38}}, "ground_state": {"method": "r²SCAN", "program": "our DFT code", "energy_above_hull_meV_per_atom": 30, "magnetic_order": "none"}, "notes_on_the_results": {"notes": ["Within 1.5 eV of the Fermi level the density of states, per eV and atom and averaged over about 0.1 eV, is highest (0.53) at −0.70 eV. Within 1.5 eV of the Fermi level it is lowest (0.23) at the upper end of that range."]}, "run_times": {"this_property": ["Our DFT code, r²SCAN single point with density of states, 2 runs (20 atoms, 7×7×7 k-mesh, 13×13×13 k-mesh for the density of states): 2.2 to 2.3 min each on 16 vCPUs (AMD EPYC).", "Of these, the runs added for the analysis of the shells (methods run: r²SCAN) used 35 vCPU-minutes.", "Of these, the runs added for the analysis of the Fermi level (methods run: r²SCAN) used 37 vCPU-minutes.", "A calculation may also rest on runs that weren't added for it."]}}